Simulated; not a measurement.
{"formula": "Na2BaPbCl6", "space_group": "R3", "property": "spin–orbit splittings at the band edges", "method": {"name": "r²SCAN with spin–orbit coupling", "program": "dft", "known_error": "In our tests on 11 semiconductors with no atom heavier than tellurium, r²SCAN's split-off energies were typically 5% under the measured ones (in Carrier and Wei, arXiv:cond-mat/0403409), while its gaps are usually too narrow, and its spin splittings have had only one test against measurement (Sakano et al., arXiv:1205.3005)."}, "notes": ["The bands, and so the gap, were made self-consistent with spin–orbit coupling, with no atom moved.", "The ground state's gap with the coupling is from another run, whose band edges were sought in another way.", "Coordinates of k are in the reciprocal axes of the conventional cell.", "The remaining notes are on the crystal's structure and ground state.", "Without spin–orbit coupling, the gap in r²SCAN+rVV10 of a halide of Tl or Pb is typically about 10% too narrow.", "With spin–orbit coupling a gap in r²SCAN+rVV10 is usually too narrow, so it needn't be nearer the real one than the gap without."], "values": {"r²SCAN_gap_without_the_coupling_eV": 4.58, "r²SCAN_gap_with_the_coupling_eV": 3.96, "valence_top_at": "near k = (0.22, 0.06, 0.17)", "conduction_bottom_at": "near k = (0.08, 0, 1.46)", "valence_spin_splitting_meV": 16, "conduction_spin_splitting_meV": 44, "conduction_spin_splitting_coefficient_α_eV_Å": 0.28}, "structure": {"cell": {"a": 7.298, "c": 18.376}, "sites": [["Na", "3a", 0, 0, 0], ["Na", "3a", 0, 0, 0.494], ["Ba", "3a", 0, 0, 0.2146], ["Pb", "3a", 0, 0, 0.7033], ["Cl", "9b", 0.0338, 0.3159, 0.0925], ["Cl", "9b", 0.0232, 0.6128, 0.2617]], "relaxed_in": "r²SCAN+rVV10", "starting_structure": "a calculated one from the Alexandria database"}, "ground_state": {"method": "r²SCAN+rVV10", "program": "dft", "energy_above_hull_meV_per_atom": 64, "magnetic_order": "none"}, "notes_on_the_results": {"notes": ["Without the coupling, the conduction edge at the zone-boundary point k = (0, 0, 1.5) has three levels within 989 meV. With it, the second pair of levels there lies 1.44 eV higher than the first, and the third 1.96 eV higher. The closest fit to one threefold level has a split-off energy of 1.45 eV. That doesn't count as a value, since levels so far apart may be unrelated, and fit by chance.", "Without the coupling, the valence edge isn't a threefold level that lies clear of the other bands, so it gets no split-off energy.", "Spins at the valence edge: the band's two branches lie 16 meV apart. The edge is a valley away from the k-points at which time reversal makes them meet, so it has no linear coefficient.", "Spins at the conduction edge: the band's two branches lie 44 meV apart. The edge lies 0.084 Å⁻¹ from the zone-boundary point k = (0, 0, 1.5), where time reversal makes them meet, and 12 meV lower than the band there. Near that point they part by 2αk, with a linear coefficient α of 0.28 eV Å across [0 0 1] and 0.13 along it. The spins mix Rashba's pattern with a radial one. Their component along any one axis makes up at most 49% of their squared length, with each direction of k weighted by its splitting squared. But the spin–orbit field that splits the branches keeps less to one axis than the spins do, since they follow it more fully along some axes than along others. The field's share, which is the largest α² over the sum of α² along α's three principal axes, is 45%, and counts as the overall share. Rashba's pattern makes up 74% of the spins' squared length, with the same weights."]}, "run_times": {"this_property": ["r²SCAN single point, 2 runs (10 atoms): 10 s (50 k-points) and 19 s (5×5×5 k-mesh) on 4 vCPUs (Intel Xeon).", "r²SCAN single point with band energies, 2 runs (10 atoms, 50 k-points): 17 s (bands at 18 k-points) and 20 s (bands at 42 k-points) on 4 vCPUs (Intel Xeon).", "r²SCAN+SOC single point with band energies (10 atoms, 50 k-points, with a search for the band edges over many further k-points): 25 s on 16 vCPUs (Intel Xeon).", "Together these used 11 vCPU-minutes."]}}